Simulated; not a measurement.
{"formula": "RbKCo2Se4", "space_group": "C2", "property": "electric field gradients and quadrupole couplings", "method": {"name": "r²SCAN+rVV10", "program": "dft", "known_error": "In our tests on 74 crystals, none a known magnet or with a U, 83 quadrupole couplings lay typically 10% from the measured ones, but small ones can be far off, and in four salts with nearly degenerate d orbitals Fe's Mössbauer splittings were mostly 1.6 to 3 times too large."}, "notes": ["The gradients are for atoms at rest. Vzz is the tensor's principal value of largest size. A coupling is the size of eQVzz/h, for the isotope's tabulated quadrupole moment Q (Stone, IAEA, INDC(NDS)-0833, 2021). A site's number counts its element's sites in the structure's order.", "The gradients are those of the magnetic state, whose order, uneven filling of the orbitals or slight distortion can give a site a gradient or an asymmetry that the structure's symmetry forbids. Where it makes a site's atoms differ, the largest is given. An NQR line leaves out the hyperfine field of that order, which would split it.", "The remaining notes are on the crystal's structure and ground state.", "Without a U, r²SCAN+rVV10 can turn an insulating sulfide or selenide with moments into a metal, as r²SCAN did GaV₄S₈ in our tests, though most such metals had no gap in HSE06 either.", "r²SCAN+rVV10 can give a metal moments that are too large, or that the real one lacks, and can choose the wrong order."], "caution": "Some of these results are doubtful; see the notes after them.", "values": {"sites": {"Rb": {"Vzz_1e21_V_per_m2": 2.09, "asymmetry": 0.0, "isotope": "87Rb", "quadrupole_coupling_size_MHz": 6.73, "highest_NQR_line_MHz": 3.37}, "K": {"Vzz_1e21_V_per_m2": 0.63, "asymmetry": 0.49, "isotope": "39K", "quadrupole_coupling_size_MHz": 0.912, "highest_NQR_line_MHz": 0.474}, "Co1": {"Vzz_1e21_V_per_m2": -7.98, "asymmetry": 0.41, "Vzz_axis": "along c", "isotope": "59Co", "quadrupole_coupling_size_MHz": 81.0, "highest_NQR_line_MHz": 17.1}, "Co2": {"Vzz_1e21_V_per_m2": 3.04, "asymmetry": 0.26, "Vzz_axis": "along c", "isotope": "59Co", "quadrupole_coupling_size_MHz": 30.9, "highest_NQR_line_MHz": 6.57}, "Se1": {"Vzz_1e21_V_per_m2": -13.1, "asymmetry": 0.2}, "Se2": {"Vzz_1e21_V_per_m2": -13.7, "asymmetry": 0.66}}}, "structure": {"cell": {"a": 7.214, "b": 11.596, "c": 5.606, "beta": 113.22}, "sites": [["Rb", "2a", 0, 0, 0], ["K", "2b", 0, 0.7247, 0.5], ["Co", "2a", 0, 0.3611, 0], ["Co", "2b", 0, 0.3553, 0.5], ["Se", "4c", 0.1918, 0.4725, 0.3501], ["Se", "4c", 0.2, 0.2473, 0.8558]], "relaxed_in": "r²SCAN+rVV10", "starting_structure": "a calculated one from the Open Quantum Materials Database"}, "ground_state": {"method": "r²SCAN+rVV10", "program": "dft", "energy_above_hull_meV_per_atom": 48, "magnetic_order": "antiferromagnetic", "kind_of_order_is_decided_in_this_method": false}, "notes_on_the_results": {"notes": ["By Löwdin's projections, Co1's d orbitals hold 7.53 electrons, and dxy + dx²−y² − (dxz + dyz)/2 − dz² is −0.23, with z along the axis of Vzz; Co2's d orbitals hold 7.62 electrons, and dxy + dx²−y² − (dxz + dyz)/2 − dz² is +0.11, with z along the axis of Vzz. These counts move charge from anions to cations, so they compare only between sites with like neighbours, and to about 0.03 electron. A positive imbalance makes Vzz more positive, but uneven p orbitals, which aren't counted, often outweigh it.", "At Rb, K, Se1 and Se2, a coarser mesh of k-points may change the gradient by up to a quarter, or by 0.04 × 10²¹ V/m² where it is small.", "The remaining notes are on the crystal's structure and ground state.", "The magnetic order is undecided, since the lowest states are too close to rank with confidence."]}, "run_times": {"this_property": ["r²SCAN+rVV10 single point with electric field gradients (16 atoms, 432 k-points, spin-polarised): 8.1 min on 32 vCPUs (Intel Xeon).", "r²SCAN+rVV10 single point with electric field gradients, 3 runs (16 atoms, spin-polarised): from 4.6 min (210 k-points) to 16 min (432 k-points) on 16 vCPUs (Intel Xeon), summing to 28 min.", "r²SCAN+rVV10 single point with electric field gradients, with its SCF unconverged, 2 runs (16 atoms, spin-polarised): 22 min (210 k-points) and 45 min (432 k-points) on 16 vCPUs (Intel Xeon).", "r²SCAN+rVV10 single point (16 atoms, 270 k-points, spin-polarised): 5.6 min on 16 vCPUs (Intel Xeon).", "Together these used 31 vCPU-hours."]}}